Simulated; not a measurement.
{"formula": "Sr8AsN4", "space_group": "F-43m", "property": "electric field gradients and quadrupole couplings", "method": {"name": "r²SCAN+rVV10", "program": "dft", "known_error": "In our tests on 74 crystals, none a known magnet or with a U, 83 quadrupole couplings lay typically 10% from the measured ones, but small ones can be far off, and in four salts with nearly degenerate d orbitals Fe's Mössbauer splittings were mostly 1.6 to 3 times too large."}, "notes": ["The gradients are for atoms at rest. Vzz is the tensor's principal value of largest size. A coupling is the size of eQVzz/h, for the isotope's tabulated quadrupole moment Q (Stone, IAEA, INDC(NDS)-0833, 2021). A site's number counts its element's sites in the structure's order.", "The gradients are those of the magnetic state, whose order, uneven filling of the orbitals or slight distortion can give a site a gradient or an asymmetry that the structure's symmetry forbids. Where it makes a site's atoms differ, the largest is given. An NQR line leaves out the hyperfine field of that order, which would split it.", "The remaining notes are on the crystal's structure and ground state.", "r²SCAN+rVV10 can give a metal moments that are too large, or that the real one lacks, and can choose the wrong order."], "caution": "Some of these results are doubtful; see the notes after them.", "values": {"sites": {"Sr1": {"Vzz_1e21_V_per_m2": 0.91, "asymmetry": 0.0, "isotope": "87Sr", "quadrupole_coupling_size_MHz": 6.73, "highest_NQR_line_MHz": 1.12}, "Sr2": {"Vzz_1e21_V_per_m2": 4.93, "asymmetry": 0.0, "isotope": "87Sr", "quadrupole_coupling_size_MHz": 36.3, "highest_NQR_line_MHz": 6.06}, "As": {"Vzz_1e21_V_per_m2": 0.0}, "N": {"Vzz_1e21_V_per_m2": -0.65, "asymmetry": 0.0, "Vzz_axis": "along ⟨111⟩", "isotope": "14N", "quadrupole_coupling_size_MHz": 0.319, "highest_NQR_line_MHz": 0.24}}}, "structure": {"cell": {"a": 11.297}, "sites": [["Sr", "16e", 0.1457, 0.1457, 0.1457], ["Sr", "16e", 0.6083, 0.6083, 0.6083], ["As", "4a", 0, 0, 0], ["N", "16e", 0.378, 0.378, 0.378]], "relaxed_in": "r²SCAN+rVV10", "starting_structure": "a calculated one from the Alexandria database"}, "ground_state": {"method": "r²SCAN+rVV10", "program": "dft", "energy_above_hull_meV_per_atom": 109, "magnetic_order": "ferromagnetic", "kind_of_order_is_decided_in_this_method": false}, "notes_on_the_results": {"notes": ["Among the atoms of N, Vzz lies along 4 different directions.", "By Löwdin's projections, N's p orbital along the axis of Vzz holds 1.41 electrons, and the two across it 1.41 each on average. These counts move charge from anions to cations, so they compare only between sites with like neighbours, and to about 0.03 electron. In our tests an imbalance of under 0.2 electron followed the gradient poorly.", "At Sr1 and Sr2, a coarser mesh of k-points may change the gradient by up to a quarter, or by 0.04 × 10²¹ V/m² where it is small.", "The remaining notes are on the crystal's structure and ground state.", "Another structure of this formula, one from Alexandria in space group C2/m, lies 57 meV per atom below the crystal.", "The magnetic order is undecided, since a rougher run with opposed spins, which are slight within the atomic spheres, ended near or below parallel spins and wasn't followed up.", "The ground state's bands, in r²SCAN+rVV10, touch or overlap only slightly, and that functional can close a real gap."]}, "run_times": {"this_property": ["r²SCAN+rVV10 single point with electric field gradients, 2 runs (13 atoms, spin-polarised): 24 s (7×7×7 k-mesh) and 45 s (8×8×8 k-mesh) on 16 vCPUs (Intel Xeon).", "r²SCAN+rVV10 single point (13 atoms, 7×7×7 k-mesh, spin-polarised): 39 s on 16 vCPUs (Intel Xeon).", "Together these used 29 vCPU-minutes."]}}